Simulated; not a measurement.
{"formula": "Ag2In2Ga", "space_group": "C2/m", "property": "orbital make-up of the electronic states", "method": {"name": "r²SCAN, with Löwdin's projections of the states", "program": "our DFT code", "known_error": "In our tests on 61 crystals, our DFT code and VASP agreed within 0.05 eV on a centre and 1 point on a share nine times in ten, but another choice of orbitals often changes a share by 10 to 60% of itself, and typically moves a centre by 0.1 eV, or by 0.3 for an early metal's d and 0.7 for a metal's p."}, "notes": ["Our DFT code projects the states on free atoms' orbitals, made orthogonal by Löwdin's method, and our own script averages over energy, so counts and shares are approximate.", "A shell's centre is the mean energy of the middle 80% of its filled states, over all its element's atoms, and its marks are the means around their 10% and 90% points. Its count includes its share of the bonds, so a formally empty shell has one too.", "Energies are from the Fermi level, and states are counted down to −12 eV, or −17 for In 5s, In 5p, Ga 4s and Ga 4p. A shell may have gaps between its marks, so its centre is a mean and needn't be a level. Weight in a distant band can pull a mark far out, and the centre too.", "Densities of states are of both spins, and are converged to about 5%, except beside narrow peaks and in dips. Those at the Fermi level are averaged over about 0.1 eV, so beside a steep edge they take in its tail.", "The rest of the states lies in shells that aren't named, such as most elements' outer s, or in no orbital, as between the atoms. Most metals' empty p shells aren't projected on, so their neighbours' counts and shares take in part of that weight.", "These states are calculated without spin–orbit coupling, which would split In 5p."], "structure": {"cell": {"a": 9.044, "b": 5.504, "c": 4.491, "beta": 107.59}, "sites": [["Ag", "4g", 0, 0.2543, 0], ["In", "4i", 0.3086, 0, 0.3441], ["Ga", "2c", 0, 0, 0.5]], "relaxed_in": "r²SCAN", "starting_structure": "a calculated one from the Alexandria database"}, "values": {"filled_shells": {"Ag 4d": {"electrons_per_atom": 9.7, "centre_eV": -5.44, "lower_mark_eV": -6.6, "upper_mark_eV": -4.3}, "In 5s": {"electrons_per_atom": 1.3, "centre_eV": -4.91, "lower_mark_eV": -8.4, "upper_mark_eV": -1.1}, "In 5p": {"electrons_per_atom": 1.9, "centre_eV": -3.49, "lower_mark_eV": -7.9, "upper_mark_eV": -0.6}, "Ga 4s": {"electrons_per_atom": 1.3, "centre_eV": -6.22, "lower_mark_eV": -9.1, "upper_mark_eV": -1.5}, "Ga 4p": {"electrons_per_atom": 2.2, "centre_eV": -3.73, "lower_mark_eV": -7.3, "upper_mark_eV": -0.6}}, "states_at_the_fermi_level_per_eV_per_atom": 0.33, "mean_states_per_eV_per_atom_in_ranges_from_the_fermi_level": {"−1.5 to 0 eV": 0.35, "−0.3 to 0 eV": 0.3, "0 to 0.3 eV": 0.36, "0 to 1.5 eV": 0.36}, "shares_at_the_fermi_level_percent": {"In 5p": 38, "Ga 4p": 23, "In 5s": 16, "Ag 4d": 7, "Ga 4s": 6, "the rest": 10}, "states_at_the_fermi_level_per_eV_per_atom_of_its_element": {"Ag 4d": 0.059, "In 5s": 0.13, "In 5p": 0.31, "Ga 4s": 0.1, "Ga 4p": 0.38}}, "ground_state": {"method": "r²SCAN", "program": "our DFT code", "energy_above_hull_meV_per_atom": 103, "magnetic_order": "none"}, "notes_on_the_results": {"notes": ["Within 1.5 eV of the Fermi level the density of states, per eV and atom and averaged over about 0.1 eV, is highest (0.45) at −1.20 eV. Within 1.5 eV of the Fermi level it is lowest (0.29) at −0.25 eV."]}, "run_times": {"this_property": ["Our DFT code, r²SCAN single point with density of states (5 atoms, 8×8×8 k-mesh, 2,940-point k-mesh for the density of states): 36 s on 16 vCPUs (Intel Xeon)."]}}